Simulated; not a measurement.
{"material": "amorphous Ge₅₄Si₂₆Ti₂₀ oxide", "nominal_atomic_percent": {"Ge": 18.0, "O": 66.67, "Si": 8.67, "Ti": 6.67}, "how_its_cells_were_made": "The learned potential PET-MAD-S 1.6 cooled 6 melts of about 100 atoms (starting temperature 3500 to 4200 K) at 78 to 92 K/ps, with its pressure corrected to DFT's, to 45% of their starting temperature, and then to 300 K in a few ps. VASP, in r²SCAN+rVV10 without spin, then relaxed each glass's atoms and volume at 0 K. Springs kept the hot anions from pairing. So fast a quench leaves more disorder than a real glass has, and the composition may really crystallise or unmix.", "cell": "Number 5 of 6. One cell's values scatter about the glass's.", "atoms_in_the_cell": {"Ge": 18, "O": 66, "Si": 9, "Ti": 6}, "structure": {"method": "A learned potential's quench, last relaxed in r²SCAN+rVV10 by our DFT code.", "cubic_cell_side_angstrom": 11.35, "positions_angstrom": {"Ge": [[3.55, 9.96, 9.62], [3.58, 1.58, 5.25], [9.84, 2.7, 9.98], [7.82, 5.9, 2.48], [6.24, 5.41, 4.99], [10.87, 7.42, 9.54], [7.86, 2.8, 5.56], [5.1, 7.15, 7.33], [3.17, 1.11, 0.14], [1.69, 6.04, 2.55], [6.87, 9.93, 10.05], [6.26, 3.34, 1.77], [10.62, 4.14, 2.96], [2.13, 7.6, 11.27], [3.75, 5.49, 9.58], [0.01, 1.45, 7.79], [9.86, 10.06, 8.19], [2.67, 10.19, 6.37]], "O": [[6.67, 9.48, 5.02], [5.5, 2.0, 8.98], [10.17, 11.18, 4.17], [2.73, 4.58, 8.54], [10.39, 10.74, 9.75], [1.23, 2.33, 8.56], [2.68, 0.01, 10.22], [1.17, 0.77, 3.74], [3.37, 8.73, 10.83], [8.39, 7.18, 1.53], [11.29, 11.12, 7.31], [0.16, 5.35, 2.04], [3.59, 2.6, 10.73], [9.36, 7.06, 10.38], [8.98, 10.19, 6.61], [4.23, 0.81, 3.84], [7.6, 2.29, 2.09], [3.61, 7.04, 6.35], [6.03, 2.57, 0.18], [1.9, 1.48, 1.28], [2.89, 9.62, 8.01], [5.24, 10.3, 9.56], [8.21, 3.01, 10.51], [0.17, 4.19, 4.45], [11.05, 3.91, 10.13], [2.65, 10.55, 2.37], [9.78, 1.92, 8.4], [11.25, 1.94, 5.99], [8.04, 1.39, 4.61], [10.51, 8.44, 8.17], [5.15, 4.52, 9.99], [10.34, 2.43, 2.73], [9.43, 9.26, 0.45], [6.29, 0.12, 7.18], [7.21, 2.61, 7.15], [4.13, 9.9, 5.47], [6.55, 5.04, 1.64], [7.07, 8.47, 10.99], [9.29, 3.75, 5.7], [2.8, 4.69, 2.41], [0.2, 10.86, 1.44], [7.11, 6.51, 3.98], [2.97, 3.1, 4.62], [2.11, 6.6, 4.18], [4.83, 3.16, 2.73], [2.45, 0.63, 6.2], [2.77, 6.0, 10.95], [6.08, 5.82, 6.65], [6.71, 3.8, 4.64], [4.51, 0.5, 1.14], [4.66, 7.78, 4.1], [1.24, 9.78, 5.45], [4.77, 2.11, 6.39], [4.5, 6.92, 8.93], [9.0, 4.76, 3.0], [7.36, 0.08, 10.81], [8.83, 0.21, 1.62], [6.09, 8.53, 7.41], [9.91, 1.46, 11.27], [4.43, 5.3, 4.4], [5.18, 9.98, 2.93], [0.62, 8.22, 10.68], [0.48, 6.11, 9.0], [7.99, 9.79, 8.71], [1.99, 7.49, 1.66], [0.12, 4.32, 7.07]], "Si": [[5.92, 1.67, 7.45], [8.55, 7.96, 0.12], [5.09, 2.93, 10.22], [3.71, 3.99, 3.51], [5.21, 9.3, 4.4], [1.39, 0.24, 2.23], [10.9, 3.56, 5.8], [4.15, 11.15, 2.57], [3.59, 6.79, 4.76]], "Ti": [[7.96, 1.54, 0.33], [9.18, 1.07, 3.18], [7.18, 9.93, 6.76], [10.18, 10.87, 0.24], [0.26, 0.01, 5.16], [0.9, 4.32, 8.71]]}}, "density": {"method": "The volume that VASP's r²SCAN+rVV10 gave after the learned potential's quench.", "known_error": "It was 4% from the measured density (root mean square) in 45 oxide glasses and dense films.", "g_per_cm3": 3.3}, "thermal_conductivity": {"method": "Calculated by the harmonic theory of Allen and Feldman, in r²SCAN+rVV10 without spin, by our plane-wave PAW DFT code. That relaxed the cell's atoms again at its volume, to 0.003 eV/Å, and found its force constants by perturbation theory, at 500 eV and Γ. They were interpolated to 4×4×4 wavevectors, with the long-ranged forces of the Born charges. A mode's diffusivity sums its couplings to the others by the heat flux, and we gave that sum's delta function a Gaussian's standard deviation of 1.3 meV, which is four spacings of the lower half of the modes. The modes have Bose–Einstein statistics, and the structure is frozen at every temperature. Anharmonicity, the long free paths of sound waves, any electrons' heat and a film's interfaces are left out.", "known_error": "It usually reads low, and it failed its check on films. For about 55 bulk oxide glasses at room temperature, it gave a median 0.8 of the measured value, and 0.65 to 1.1 for eight in ten. About a quarter of those were measured as diffusivities, which we multiplied by our own heat capacities. For 19 oxide and nitride films the median was 0.8 too, but that range was 0.5 to 1.6, and it predicted the changes between one laboratory's films no better than assuming none. In–Zn and In–Ga–Zn oxides read 0.45 to 0.75, and no oxide of Hf or Zr could be checked. Other temperatures are nearly unchecked, and the cold values can be much lower still, as Si₃N₄'s was at 100 K.", "at_300_k_w_per_m_k": 0.667, "along_x_y_and_z_at_300_k_w_per_m_k": [0.605, 0.675, 0.721], "by_temperature_w_per_m_k": {"100 K": 0.39, "150 K": 0.506, "200 K": 0.579, "250 K": 0.63, "300 K": 0.667, "400 K": 0.718, "500 K": 0.749, "600 K": 0.769}}, "dielectric_response": {"method": "Perturbation theory in r²SCAN+rVV10 by our DFT code, on a shifted 2×2×2 mesh, with the ions' part from the harmonic modes at Γ. One soft mode can dominate that part in a cell.", "known_error": "These weren't themselves checked against measurements. In 356 oxide cells both constants were a median 2% above those of a method in VASP, whose static constant erred by about 25% against measured oxides. That one was 1.6 to 1.8 times too high for five of nine films with much La or Zr, and only 0.4 to 0.6 of the four highest measured constants, those of Nb₂O₅, SrTa₂O₆, LaLuO₃ and a bismuth borate.", "electronic_dielectric_constant": 2.83, "static_dielectric_constant": 6.52, "mean_born_charges_e": {"Ge": 3.4, "O": -1.78, "Si": 3.44, "Ti": 4.24}}, "run_times": ["r²SCAN+rVV10 relaxation, perturbation theory with a field and Allen–Feldman sums in our DFT code (99 atoms): 614 s on 16 vCPUs (AMD EPYC)."]}